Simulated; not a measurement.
{"formula": "Mg2Cd2Te3Se", "space_group": "C2", "property": "phonon spectrum", "method": {"name": "harmonic phonons by finite displacements in r²SCAN+rVV10", "program": "The DFT code for the forces and phonopy 4.13 for the dynamical matrices, with our own scripts for the force constants, their interpolation and the sums", "known_error": "In our tests of r²SCAN on insulators without moments, the highest optical frequency at Γ, without any longitudinal shift, was typically 1.3% from the measured one (91 crystals) and the entropy at 298 K 1.2% (62), with nine in ten within about 6 and 4%, but one soft polar mode was 30% too low. Those tests had phonopy's usual interpolation, and not this one, which hasn't been tested against measurement. It's least sure for the softest sound waves, which it can make too stiff or too soft, and so for the displacements, above all in layers, chains or molecules."}, "notes": ["The force constants are from frozen waves at 6 distinct wavevectors, on a superlattice that is at least 12 Å across.", "The LO–TO splitting is from Born charges and ε∞ found by perturbation theory with r²SCAN.", "The optical frequencies at Γ are without the shift of the longitudinal modes.", "The sums over the modes are given whether or not the crystal survives to each temperature, and leave out anharmonicity and thermal expansion.", "An instability between the calculated wavevectors could be missed, as could a weak one to a uniform strain.", "The Debye temperature is that of a Debye spectrum with the same mean frequency, and can lie far from the usual one, which rests on the sound waves.", "Wavevectors q are in the reciprocal axes of the conventional cell.", "The values leave out spin–orbit coupling.", "The remaining notes are on the crystal's structure and ground state.", "The gap in r²SCAN+rVV10 is typically 20 to 30% too narrow, by our tests.", "With spin–orbit coupling a gap in r²SCAN+rVV10 is usually too narrow, so it needn't be nearer the real one than the gap without."], "values": {"has_imaginary_modes": false, "highest_frequency_cm-1": 294, "optical_frequencies_at_gamma_cm-1": [43, 43, 57, 58, 68, 70, 128, 130, 136, 139, 140, 146, 149, 158, 166, 240, 244, 248, 252, 273, 280], "highest_longitudinal_frequency_at_gamma_cm-1": 294, "frequencies_at_zone_boundary_cm-1": {"q = (1/2, 1/2, 1/2)": [30, 33, 33, 34, 40, 44, 62, 66, 102, 112, 122, 130, 143, 146, 147, 149, 162, 167, 241, 248, 251, 258, 276, 286], "q = (1, 0, 0)": [33, 35, 38, 40, 45, 47, 52, 56, 85, 95, 134, 137, 143, 145, 146, 148, 162, 170, 240, 244, 259, 263, 285, 286], "q = (0, 0, 1/2)": [33, 41, 44, 47, 51, 54, 67, 69, 84, 100, 125, 127, 140, 141, 150, 152, 162, 169, 242, 246, 246, 268, 278, 278], "q = (1/2, 1/2, 0)": [34, 40, 43, 46, 51, 56, 68, 70, 85, 102, 121, 126, 141, 141, 152, 152, 163, 168, 239, 248, 251, 258, 273, 288], "q = (1, 0, 1/2)": [35, 39, 42, 48, 52, 55, 66, 67, 96, 99, 119, 122, 142, 142, 152, 154, 160, 168, 240, 242, 249, 262, 279, 283]}, "dispersion_cm-1": {"(ζ, 0, 0)": {"ζ = 0": [0, 0, 0, 43, 43, 57, 59, 68, 71, 128, 130, 136, 139, 140, 149, 151, 158, 172, 244, 246, 251, 252, 280, 288], "ζ = 1/4*": [11, 11, 22, 43, 43, 55, 58, 66, 69, 128, 131, 133, 139, 141, 149, 150, 159, 172, 242, 246, 253, 254, 281, 288], "ζ = 1/2*": [22, 22, 39, 42, 43, 51, 57, 61, 65, 121, 131, 133, 141, 142, 148, 149, 161, 171, 241, 245, 256, 257, 282, 287], "ζ = 3/4*": [30, 31, 39, 41, 46, 48, 55, 58, 72, 108, 133, 136, 143, 144, 147, 148, 162, 170, 240, 245, 258, 261, 284, 286], "ζ = 1": [33, 35, 38, 40, 45, 47, 52, 56, 85, 95, 134, 137, 143, 145, 146, 148, 162, 170, 240, 244, 259, 263, 285, 286]}, "(0, ζ, 0)": {"ζ = 0": [0, 0, 0, 43, 43, 57, 58, 69, 70, 128, 130, 136, 140, 142, 146, 155, 159, 166, 240, 245, 248, 266, 273, 293], "ζ = 1/4*": [22, 24, 40, 45, 49, 54, 56, 69, 71, 122, 123, 133, 142, 142, 148, 154, 161, 167, 239, 246, 250, 262, 272, 291], "ζ = 1/2*": [34, 38, 39, 43, 57, 58, 66, 69, 83, 110, 112, 130, 140, 142, 152, 152, 164, 167, 239, 249, 250, 259, 273, 288], "ζ = 3/4*": [36, 38, 38, 45, 48, 55, 55, 62, 90, 101, 121, 133, 141, 145, 149, 151, 163, 168, 241, 245, 254, 261, 279, 286], "ζ = 1": [33, 35, 38, 40, 45, 47, 52, 56, 85, 95, 134, 137, 143, 145, 146, 148, 162, 170, 240, 244, 259, 263, 285, 286]}, "(0, 0, ζ)": {"ζ = 0": [0, 0, 0, 43, 43, 57, 58, 68, 71, 128, 130, 137, 139, 142, 146, 149, 158, 174, 242, 244, 252, 268, 278, 280], "ζ = 1/8*": [11, 16, 24, 44, 45, 54, 58, 68, 71, 124, 130, 136, 139, 145, 146, 150, 158, 173, 242, 244, 252, 268, 278, 280], "ζ = 1/4*": [21, 29, 43, 47, 48, 52, 57, 66, 71, 118, 128, 132, 140, 143, 149, 151, 159, 171, 243, 243, 251, 267, 278, 279], "ζ = 3/8*": [29, 39, 44, 46, 53, 54, 64, 70, 73, 108, 126, 128, 140, 142, 150, 152, 161, 170, 243, 244, 248, 268, 278, 278], "ζ = 1/2": [33, 41, 44, 47, 51, 54, 67, 69, 84, 100, 125, 127, 140, 141, 150, 152, 162, 169, 242, 246, 246, 268, 278, 278]}}, "density_of_states": {"bin_width_cm-1": 20, "percent_of_modes": [1, 10, 17, 7, 2, 5, 8, 17, 8, 0, 0, 1, 14, 6, 4]}, "mean_frequency_cm-1": 137, "mean_frequency_by_element_cm-1": {"Mg": 234, "Cd": 95, "Te": 102, "Se": 136}, "debye_temperature_of_the_mean_frequency_K": 264, "widest_gap_cm-1": 63, "branch_groups": [{"branches": 18, "range_cm-1": [0, 175], "kinetic_energy_percent": {"Te": 47, "Cd": 33, "Se": 15}}, {"branches": 6, "range_cm-1": [238, 294], "kinetic_energy_percent": {"Mg": 86}}], "zero_point_energy_meV_per_atom": 25.5, "vibrational_free_energy_meV_per_atom": {"50 K": 24, "100 K": 17, "200 K": -9, "298 K": -47, "600 K": -206, "1000 K": -477}, "vibrational_entropy_J_per_K_mol_atoms": {"50 K": 8.1, "100 K": 18.0, "200 K": 32.2, "298 K": 41.4, "600 K": 58.4, "1000 K": 71.1}, "isochoric_heat_capacity_J_per_K_mol_atoms": {"50 K": 10.8, "100 K": 17.8, "200 K": 22.5, "298 K": 23.8, "600 K": 24.6, "1000 K": 24.8}, "isochoric_specific_heat_at_298_K_J_per_g_K": 0.259, "mean_on_site_force_constant_N_per_m": {"Mg": 85, "Cd": 79, "Te": 102, "Se": 106}, "rms_displacement_along_one_axis_at_298_K_Å": {"Mg": 0.14, "Cd": 0.151, "Te": 0.131, "Se": 0.127}, "rms_displacement_along_one_axis_at_0_K_Å": {"Mg": 0.063, "Cd": 0.048, "Te": 0.043, "Se": 0.047}, "rms_displacement_by_axis_at_298_K_Å": {"Mg": {"a": 0.138, "b": 0.141, "c": 0.14}, "Cd": {"a": 0.151, "b": 0.151, "c": 0.152}, "Te": {"a": 0.131, "b": 0.131, "c": 0.131}, "Se": {"a": 0.123, "b": 0.128, "c": 0.129}}}, "structure": {"cell": {"a": 14.217, "b": 6.359, "c": 6.354, "beta": 116.51}, "sites": [["Mg", "4c", 0.1182, 0, 0.3837], ["Cd", "4c", 0.1219, 0.5252, 0.8632], ["Te", "2a", 0, 0.2572, 0], ["Te", "4c", 0.2498, 0.2652, 0.7406], ["Se", "2b", 0, 0.77, 0.5]], "relaxed_in": "r²SCAN+rVV10", "starting_structure": "a calculated one from the Open Quantum Materials Database"}, "ground_state": {"method": "r²SCAN+rVV10", "program": "dft", "energy_above_hull_meV_per_atom": 42, "magnetic_order": "none"}, "notes_on_the_results": {"notes": ["For the interpolation, each force constant, apart from the dipoles' part, which is summed by Ewald's method, is shared among its pair's periodic images, with weights that fall as the seventh power of their distance, and the shares are then adjusted to meet Born and Huang's conditions of rotational invariance and zero stress. That leaves the modes at the superlattice's own wavevectors as they were calculated.", "The zone's boundary is listed only where a wave doubles the cell. The softest mode there has 50% of its kinetic energy on Te and 46% on Cd. Cd moves furthest.", "The dispersion's lines are in the reciprocal axes of the conventional cell, and run from Γ up to the wave that doubles the primitive cell. A point with * is interpolated, which is least sure for the lowest branches, and can make a real mode imaginary, or an imaginary one real. At ζ = 0 the longitudinal modes have their shift for that direction."]}, "run_times": {"this_property": ["r²SCAN+rVV10 single point (8 atoms, 128 k-points): 31 s on 4 vCPUs (AMD EPYC).", "r²SCAN+rVV10 single point, 113 runs: from 10 s (8 atoms, 128 k-points) to 63 s (16 atoms, 64 k-points) on 16 vCPUs (AMD EPYC), summing to 52 min.", "r²SCAN DFPT permittivity and Born charges with their ground state (8 atoms, 60 k-points, 7×7×7 k-mesh for the density and further k-points of its own for the field's response): 2.3 min on 16 vCPUs (AMD EPYC).", "phonopy, phonon spectrum and thermal properties from given force constants (8 atoms): 3 s on 4 vCPUs (AMD EPYC).", "phonopy, phonon spectrum and thermal properties from given force constants (8 atoms): 9 s on 1 vCPU (Intel Xeon).", "phonopy, phonon density of states from given force constants (8 atoms): 4 s on 1 vCPU (Intel Xeon).", "phonopy, phonon dispersion from given force constants (8 atoms): 1 s on 1 vCPU (Intel Xeon).", "Together these used 15 vCPU-hours."]}}